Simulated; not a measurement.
{"formula": "TaW5", "space_group": "Cmmm", "property": "orbital make-up of the electronic states", "method": {"name": "r²SCAN, with Löwdin's projections of the states", "program": "our DFT code", "known_error": "In our tests on 61 crystals, our DFT code and VASP agreed within 0.05 eV on a centre and 1 point on a share nine times in ten, but another choice of orbitals often changes a share by 10 to 60% of itself, and typically moves a centre by 0.1 eV, or by 0.3 for an early metal's d and 0.7 for a metal's p."}, "notes": ["Our DFT code projects the states on free atoms' orbitals, made orthogonal by Löwdin's method, and our own script averages over energy, so counts and shares are approximate.", "A shell's centre is the mean energy of the middle 80% of its filled states, over all its element's atoms, and its marks are the means around their 10% and 90% points. Its count includes its share of the bonds, so a formally empty shell has one too.", "Energies are from the Fermi level, and states are counted down to −17 eV. A shell may have gaps between its marks, so its centre is a mean and needn't be a level. Weight in a distant band can pull a mark far out, and the centre too.", "Densities of states are of both spins, and are converged to about 5%, except beside narrow peaks and in dips. Those at the Fermi level are averaged over about 0.1 eV, so beside a steep edge they take in its tail.", "The rest of the states lies in shells that aren't named, such as most elements' outer s, or in no orbital, as between the atoms. Most metals' empty p shells aren't projected on, so their neighbours' counts and shares take in part of that weight.", "These states are calculated without spin–orbit coupling, which would split Ta 5d and W 5d."], "values": {"filled_shells": {"Ta 5d": {"electrons_per_atom": 4.0, "centre_eV": -2.76, "lower_mark_eV": -5.2, "upper_mark_eV": -1.0}, "W 5d": {"electrons_per_atom": 4.9, "centre_eV": -2.91, "lower_mark_eV": -5.1, "upper_mark_eV": -1.1}}, "states_at_the_fermi_level_per_eV_per_atom": 0.34, "mean_states_per_eV_per_atom_in_ranges_from_the_fermi_level": {"−1.5 to 0 eV": 0.67, "−0.3 to 0 eV": 0.29, "0 to 0.3 eV": 0.36, "0 to 1.5 eV": 0.53}, "shares_at_the_fermi_level_percent": {"W 5d": 63, "Ta 5d": 16, "the rest": 20}, "states_at_the_fermi_level_per_eV_per_atom_of_its_element": {"Ta 5d": 0.34, "W 5d": 0.26}}, "structure": {"cell": {"a": 4.506, "b": 9.568, "c": 4.505}, "sites": [["Ta", "2a", 0, 0, 0], ["W", "2c", 0.5, 0, 0.5], ["W", "4i", 0, 0.3313, 0], ["W", "4j", 0, 0.168, 0.5]], "relaxed_in": "r²SCAN", "starting_structure": "a calculated one from the Alexandria database"}, "ground_state": {"method": "r²SCAN", "program": "our DFT code", "energy_above_hull_meV_per_atom": 0, "magnetic_order": "none"}, "notes_on_the_results": {"notes": ["Within 1.5 eV of the Fermi level the density of states, per eV and atom and averaged over about 0.1 eV, is highest (1.40) at the lower end of that range. Within 1.5 eV of the Fermi level it is lowest (0.28) at −0.20 eV."]}, "run_times": {"this_property": ["Our DFT code, r²SCAN single point with density of states (6 atoms, 648 k-points, 3,840-point k-mesh for the density of states): 14 s on 16 vCPUs (AMD EPYC)."]}}